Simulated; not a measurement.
{"formula": "Fe(CO3)(O2)", "space_group": "P1", "property": "altermagnetism and spin splitting", "method": {"name": "r²SCAN+U+rVV10 (U = 2.5 eV on Fe)", "program": "dft", "known_error": "Its classing of a given order agreed with a second analysis for all 137 antiferromagnets in our tests, so it is as sure as the calculated order and structure."}, "notes": ["In the calculated order, spins are opposed in all of the Fe–Fe pairs at 3.81 Å and in none at 4.42 Å. The real crystal's pattern can be another.", "The remaining notes are on the crystal's structure and ground state.", "In our tests on oxides, the gap in r²SCAN with a U missed measured ones by 0.5 eV on average, and was about as often too wide as too narrow.", "r²SCAN+U+rVV10 can choose the wrong magnetic order, or give one to a crystal that really has none."], "caution": "The crystal's structure or ground state is in some doubt; see the notes after the results.", "values": {"is_altermagnet": false, "largest_spin_moment_within_a_sphere_μB": 3.87}, "structure": {"cell": {"a": 3.808, "b": 4.425, "c": 4.564, "alpha": 82.5, "beta": 78.27, "gamma": 88.47}, "sites": [["Fe", "1a", 0, 0, 0], ["C", "1a", 0.4916, 0.4894, 0.0027], ["O", "1a", 0.0568, -0.0061, 0.5478], ["O", "1a", 0.2974, 0.3828, 0.8462], ["O", "1a", 0.4948, 0.7866, 1.0041], ["O", "1a", 0.681, 0.3273, 0.1605], ["O", "1a", 0.8998, 0.7897, 0.4408]], "relaxed_in": "r²SCAN+U+rVV10 (U = 2.5 eV on Fe)", "starting_structure": "a calculated one from the Alexandria database"}, "ground_state": {"method": "r²SCAN+U+rVV10", "program": "dft", "energy_above_hull_meV_per_atom": 165, "magnetic_order": "antiferromagnetic"}, "notes_on_the_results": {"notes": ["It isn't an altermagnet, since a translation takes one spin's atoms to the other's, which makes the two spins' bands the same at every k-point. None of the orders that were searched is one.", "The remaining notes are on the crystal's structure and ground state.", "The crystal's relaxation moved far from the starting structure.", "The crystal's strongest bonds, judged by their lengths, formed layers before its relaxation, and now form a three-dimensional network."]}}